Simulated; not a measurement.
{"formula": "LaRuGeN", "space_group": "P4/nmm", "property": "band gap", "method": {"name": "HSE06, without phonons or spin–orbit coupling", "program": "dft", "known_error": "In our tests HSE06 closed several narrow gaps, of up to 0.3 eV, and an optical one of 0.75 eV. A zero can also be false where the real crystal has a lower symmetry."}, "notes": ["The calculation keeps the crystal's symmetry, so it could miss a gap that needs orbitals or charges to order, or atoms to pair."], "values": {"band_gap_eV": 0.0}, "structure": {"origin_choice": 2, "cell": {"a": 4.043, "c": 8.526}, "sites": [["La", "2c", 0.25, 0.25, 0.3462], ["Ru", "2a", 0.75, 0.25, 0], ["Ge", "2c", 0.25, 0.25, 0.8464], ["N", "2c", 0.25, 0.25, 0.6221]], "relaxed_in": "r²SCAN", "starting_structure": "a calculated one from the Alexandria database"}, "ground_state": {"method": "r²SCAN", "program": "dft", "energy_above_hull_meV_per_atom": 1, "band_gap_eV": 0.0, "magnetic_order": "none"}, "run_times": {"this_property": ["HSE06 single point with band energies (8 atoms, 128 k-points, bands at 3 k-points): 25 s on 16 vCPUs (AMD EPYC).", "HSE06 single point (8 atoms, 128 k-points): 18 s on 16 vCPUs (AMD EPYC).", "Together these used 11 vCPU-minutes."]}}